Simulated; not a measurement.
{"series": "Added Cl atoms in amorphous In–Ga–Zn oxides with Ga:Zn = 1:2", "what_changes": "In's share of the cations, and the rate of cooling where the members' names differ in it", "about": "These values are gathered from the members' own records, and the series may have further members that aren't given here. A pair of members is compared in the methods that have both. The methods disagree on it if two put it in opposite orders, each by more than any stated margin, and it's otherwise too close to tell if one is within that margin. Signs are counted likewise. A percentage is null where the mean size is within the margin. Agreement between methods doesn't show that they're right.", "quantities": [{"quantity": "the mean over sites of the barrier of the lowest hop found at charge −1 (Cl moves to another place), in eV", "methods_and_checks": ["Plane-wave PAW DFT in our DFT code, in periodic amorphous cells of about 72 metal atoms that a learned potential quenched and r²SCAN relaxed. r²SCAN found the structures, and the hybrids are single points there. DD-PBE0 has 1/ε∞ of exact exchange, and HISS is a double range-separated hybrid. Each site is an O that was chosen at random, apart from its cell's others. \"HSE06, relaxed\" is no single point, but has each structure converged again in HSE06. At each charge DFT relaxed starting structures about the site. Where a first round of those gave a form of the wanted sort, with an even number of electrons, a learned potential proposed more. The lowest form of that sort was taken, which needn't be the lowest in the cell. Where hops were searched, it then settled, step by step, into any lower minimum that it reaches with its charge kept, either over less than 0.2 eV or, if that minimum is no hop away, by a way no higher than its lowest hop. The film wasn't annealed about it. Only the ion Cl⁻ was searched, between the film's atoms or in the place of an O that it pushes out. The first starts lay within about 3.5 Å of the chosen O, and were followed wherever they relaxed to. A hop moves the defect by over 1.5 Å, or changes which anions are bonded to each other. It keeps its charge all the way, and in r²SCAN has a barrier back of at least 0.15 eV. Ways on which the charge leaves for a band weren't aimed at, and don't count. A move of under 2.5 Å counts only if the ion both loses a metal and gains one. Changing places with an O was hardly searched. A hop may only cross the void that it's in, and leaving that can take several times as much, so the lowest doesn't show how mobile it is. A hop's barrier is r²SCAN's highest saddle over the start, with no zero-point energy or correction for images. Where it has several, those within 0.1 eV of that one were tested too, and some lower ones, as where its prefactor is large. Its rate adds the waiting time over any of them that lengthens the wait by a quarter or more in some method. An untested one may still be the slowest. A rate is along that one way, and counts no time in any minimum but the start. A hop's end may fall further. A single hop may be undone, so these aren't the activation energies of diffusion. A hop is a site's lowest of its sort in r²SCAN, even where the defect would sooner ionise. A site has no value where none of that sort was converged, and may have none where its search suggests a lower one, so those that have one needn't be typical. Nor has it one in a method in which the hop is shallow, with a filled level at its start or a counted saddle over the conduction edge or within 0.3 eV of it. Of a site's hops that end with the same sort of bonds among anions, only the lowest counts, and none does where a lower way was left unjoined. Two sites that lead to one form and hop count once. The methods share their sites, so they can agree on a difference that is only the sites' scatter. At 14 sites of seven such defects in two compositions, r²SCAN's search was repeated with about twice the starts and paths. Two, of F and Cl in an O's place, found lower starts and hadn't ended. Of the others' 14 lowest barriers, eight stayed within 0.05 eV, and six fell, by 3 to 23%, so a lower hop is often missed. Converged again in cells four times as large, in r²SCAN at the lower cutoff, 13 barriers moved by 0.06 eV (root mean square; 4% of their mean), and one of them by about 20%. Another, which moves 26 atoms, didn't converge there. At the same structures, 94 r²SCAN barriers, none of them O₂'s, differed in VASP by 0.05 eV (root mean square; 4% of their mean), and the oxide ion's by 9%. Against the RPA at the same structures, 131 barriers of F, Cl, N₂ and the oxide ion differed by 8% in r²SCAN, 4% in HSE06, 5% in DD-PBE0 and 14% in HISS (root mean squares, over their mean of 1.3 eV). These defects' prefactors weren't tested, and nor was the harmonic approximation. We know of no measured barrier or rate that is surely this defect's, so these values are unchecked."], "members": [{"member": "In:Ga:Zn = 0:1:2, cooled at 30 K/ps", "note": "Over 6 of 7 sites, with a standard error of about 0.13.", "r²SCAN": 0.82, "HSE06": 0.83, "DD-PBE0": 0.84, "HISS": 0.83, "HSE06, relaxed": 0.84}, {"member": "In:Ga:Zn = 1:3:6, cooled at 10 K/ps", "note": "Over 8 of 8 sites, with a standard error of about 0.10.", "r²SCAN": 1.35, "HSE06": 1.36, "DD-PBE0": 1.37, "HISS": 1.41, "HSE06, relaxed": 1.36}, {"member": "In:Ga:Zn = 1:1:2, cooled at 30 K/ps", "note": "Over 8 of 8 sites, with a standard error of about 0.20.", "r²SCAN": 1.49, "HSE06": 1.52, "DD-PBE0": 1.53, "HISS": 1.6, "HSE06, relaxed": 1.52}, {"member": "In:Ga:Zn = 2:1:2, cooled at 10 K/ps", "note": "Over 6 of 7 sites, with a standard error of about 0.16.", "r²SCAN": 1.32, "HSE06": 1.33, "DD-PBE0": 1.34, "HISS": 1.42, "HSE06, relaxed": 1.34}], "agreement": {"margin": 0.28, "all methods": {"on_each_member's_sign": {"agree": 4, "disagree": 0}, "on_each_pair's_order": {"agree": 3, "disagree": 0, "too_close_to_tell": 3}}, "HSE06 against r²SCAN": {"on_each_member's_sign": {"agree": 4, "disagree": 0}, "on_each_pair's_order": {"agree": 3, "disagree": 0, "too_close_to_tell": 3}, "mean_difference": 0.015, "mean_absolute_difference_as_percent_of_the_mean_size": 1.2, "mean_absolute_difference_in_changes_between_members_as_percent_of_their_mean_size": 2.9}, "DD-PBE0 against r²SCAN": {"on_each_member's_sign": {"agree": 4, "disagree": 0}, "on_each_pair's_order": {"agree": 3, "disagree": 0, "too_close_to_tell": 3}, "mean_difference": 0.025, "mean_absolute_difference_as_percent_of_the_mean_size": 2.0, "mean_absolute_difference_in_changes_between_members_as_percent_of_their_mean_size": 2.9}, "HISS against r²SCAN": {"on_each_member's_sign": {"agree": 4, "disagree": 0}, "on_each_pair's_order": {"agree": 3, "disagree": 0, "too_close_to_tell": 3}, "mean_difference": 0.07, "mean_absolute_difference_as_percent_of_the_mean_size": 5.6, "mean_absolute_difference_in_changes_between_members_as_percent_of_their_mean_size": 16.7}, "HSE06, relaxed against r²SCAN": {"on_each_member's_sign": {"agree": 4, "disagree": 0}, "on_each_pair's_order": {"agree": 3, "disagree": 0, "too_close_to_tell": 3}, "mean_difference": 0.02, "mean_absolute_difference_as_percent_of_the_mean_size": 1.6, "mean_absolute_difference_in_changes_between_members_as_percent_of_their_mean_size": 2.9}}}, {"quantity": "the mean over sites of log10 of the rate per second of the lowest hop found at charge −1 (Cl moves to another place), at 400 °C", "methods_and_checks": ["Plane-wave PAW DFT in our DFT code, in periodic amorphous cells of about 72 metal atoms that a learned potential quenched and r²SCAN relaxed. r²SCAN found the structures, and the hybrids are single points there. DD-PBE0 has 1/ε∞ of exact exchange, and HISS is a double range-separated hybrid. Each site is an O that was chosen at random, apart from its cell's others. \"HSE06, relaxed\" is no single point, but has each structure converged again in HSE06. At each charge DFT relaxed starting structures about the site. Where a first round of those gave a form of the wanted sort, with an even number of electrons, a learned potential proposed more. The lowest form of that sort was taken, which needn't be the lowest in the cell. Where hops were searched, it then settled, step by step, into any lower minimum that it reaches with its charge kept, either over less than 0.2 eV or, if that minimum is no hop away, by a way no higher than its lowest hop. The film wasn't annealed about it. Only the ion Cl⁻ was searched, between the film's atoms or in the place of an O that it pushes out. The first starts lay within about 3.5 Å of the chosen O, and were followed wherever they relaxed to. A hop moves the defect by over 1.5 Å, or changes which anions are bonded to each other. It keeps its charge all the way, and in r²SCAN has a barrier back of at least 0.15 eV. Ways on which the charge leaves for a band weren't aimed at, and don't count. A move of under 2.5 Å counts only if the ion both loses a metal and gains one. Changing places with an O was hardly searched. A hop may only cross the void that it's in, and leaving that can take several times as much, so the lowest doesn't show how mobile it is. A hop's barrier is r²SCAN's highest saddle over the start, with no zero-point energy or correction for images. Where it has several, those within 0.1 eV of that one were tested too, and some lower ones, as where its prefactor is large. Its rate adds the waiting time over any of them that lengthens the wait by a quarter or more in some method. An untested one may still be the slowest. A rate is along that one way, and counts no time in any minimum but the start. A hop's end may fall further. A single hop may be undone, so these aren't the activation energies of diffusion. A hop is a site's lowest of its sort in r²SCAN, even where the defect would sooner ionise. A site has no value where none of that sort was converged, and may have none where its search suggests a lower one, so those that have one needn't be typical. Nor has it one in a method in which the hop is shallow, with a filled level at its start or a counted saddle over the conduction edge or within 0.3 eV of it. Of a site's hops that end with the same sort of bonds among anions, only the lowest counts, and none does where a lower way was left unjoined. Rates are from harmonic transition-state theory with quantum modes and no thermal expansion, times Skodje and Truhlar's tunnelling factor for a parabolic barrier. A prefactor is one saddle's rate divided by exp(−barrier/kT), so it includes the zero-point energy, which the barrier leaves out. Every method's rate has r²SCAN's prefactor, in which any other mode within 15 cm⁻¹ of zero counts as 15. Two sites that lead to one form and hop count once. The methods share their sites, so they can agree on a difference that is only the sites' scatter. At 14 sites of seven such defects in two compositions, r²SCAN's search was repeated with about twice the starts and paths. Two, of F and Cl in an O's place, found lower starts and hadn't ended. Of the others' 14 lowest barriers, eight stayed within 0.05 eV, and six fell, by 3 to 23%, so a lower hop is often missed. Converged again in cells four times as large, in r²SCAN at the lower cutoff, 13 barriers moved by 0.06 eV (root mean square; 4% of their mean), and one of them by about 20%. Another, which moves 26 atoms, didn't converge there. At the same structures, 94 r²SCAN barriers, none of them O₂'s, differed in VASP by 0.05 eV (root mean square; 4% of their mean), and the oxide ion's by 9%. Against the RPA at the same structures, 131 barriers of F, Cl, N₂ and the oxide ion differed by 8% in r²SCAN, 4% in HSE06, 5% in DD-PBE0 and 14% in HISS (root mean squares, over their mean of 1.3 eV). These defects' prefactors weren't tested, and nor was the harmonic approximation. We know of no measured barrier or rate that is surely this defect's, so these values are unchecked."], "members": [{"member": "In:Ga:Zn = 0:1:2, cooled at 30 K/ps", "note": "Over 6 of 7 sites, with a standard error of about 1.05.", "r²SCAN": 6.6, "HSE06": 6.5, "DD-PBE0": 6.4, "HISS": 6.4, "HSE06, relaxed": 6.5}, {"member": "In:Ga:Zn = 1:3:6, cooled at 10 K/ps", "note": "Over 8 of 8 sites, with a standard error of about 0.75.", "r²SCAN": 2.8, "HSE06": 2.7, "DD-PBE0": 2.7, "HISS": 2.3, "HSE06, relaxed": 2.7}, {"member": "In:Ga:Zn = 1:1:2, cooled at 30 K/ps", "note": "Over 8 of 8 sites, with a standard error of about 1.24.", "r²SCAN": 1.7, "HSE06": 1.5, "DD-PBE0": 1.4, "HISS": 1.0, "HSE06, relaxed": 1.5}, {"member": "In:Ga:Zn = 2:1:2, cooled at 10 K/ps", "note": "Over 6 of 7 sites, with a standard error of about 1.37.", "r²SCAN": 3.1, "HSE06": 3.0, "DD-PBE0": 3.0, "HISS": 2.3, "HSE06, relaxed": 3.0}], "agreement": {"margin": 1.94, "all methods": {"on_each_member's_sign": {"agree": 3, "disagree": 0, "too_close_to_tell": 1}, "on_each_pair's_order": {"agree": 3, "disagree": 0, "too_close_to_tell": 3}}, "HSE06 against r²SCAN": {"on_each_member's_sign": {"agree": 3, "disagree": 0, "too_close_to_tell": 1}, "on_each_pair's_order": {"agree": 3, "disagree": 0, "too_close_to_tell": 3}, "mean_difference": -0.125, "mean_absolute_difference_as_percent_of_the_mean_size": 3.5, "mean_absolute_difference_in_changes_between_members_as_percent_of_their_mean_size": 2.0}, "DD-PBE0 against r²SCAN": {"on_each_member's_sign": {"agree": 3, "disagree": 0, "too_close_to_tell": 1}, "on_each_pair's_order": {"agree": 3, "disagree": 0, "too_close_to_tell": 3}, "mean_difference": -0.175, "mean_absolute_difference_as_percent_of_the_mean_size": 4.9, "mean_absolute_difference_in_changes_between_members_as_percent_of_their_mean_size": 4.7}, "HISS against r²SCAN": {"on_each_member's_sign": {"agree": 3, "disagree": 0, "too_close_to_tell": 1}, "on_each_pair's_order": {"agree": 3, "disagree": 0, "too_close_to_tell": 3}, "mean_difference": -0.55, "mean_absolute_difference_as_percent_of_the_mean_size": 15.5, "mean_absolute_difference_in_changes_between_members_as_percent_of_their_mean_size": 13.3}, "HSE06, relaxed against r²SCAN": {"on_each_member's_sign": {"agree": 3, "disagree": 0, "too_close_to_tell": 1}, "on_each_pair's_order": {"agree": 3, "disagree": 0, "too_close_to_tell": 3}, "mean_difference": -0.125, "mean_absolute_difference_as_percent_of_the_mean_size": 3.5, "mean_absolute_difference_in_changes_between_members_as_percent_of_their_mean_size": 2.0}}}, {"quantity": "the mean over sites of the formation energy at charge −1, in eV", "methods_and_checks": ["Plane-wave PAW DFT in our DFT code, in periodic amorphous cells of about 72 metal atoms that a learned potential quenched and r²SCAN relaxed. r²SCAN found the structures, and the hybrids are single points there. DD-PBE0 has 1/ε∞ of exact exchange, and HISS is a double range-separated hybrid. Each site is an O that was chosen at random, apart from its cell's others. \"HSE06, relaxed\" is no single point, but has each structure converged again in HSE06. At each charge DFT relaxed starting structures about the site. Where a first round of those gave a form of the wanted sort, with an even number of electrons, a learned potential proposed more. The lowest form of that sort was taken, which needn't be the lowest in the cell. Where hops were searched, it then settled, step by step, into any lower minimum that it reaches with its charge kept, either over less than 0.2 eV or, if that minimum is no hop away, by a way no higher than its lowest hop. The film wasn't annealed about it. Only the ion Cl⁻ was searched, between the film's atoms or in the place of an O that it pushes out. The first starts lay within about 3.5 Å of the chosen O, and were followed wherever they relaxed to. A formation energy has the Fermi level at the same method's conduction edge, counts Cl from ½Cl₂ at rest, and has Kumagai and Oba's correction for a charge's images. A site that has no such form, as one that traps nothing, has no value. Two sites that lead to one form count once. The methods share their sites, so they can agree on a difference that is only the sites' scatter. At 30 sites of ten such defects in three compositions, r²SCAN's search was repeated with up to twice the starts and other random shakes. Of their 55 forms, 51 kept their energy within 0.05 eV. The other four differed by 0.3 to 0.5 eV (20 to 35% of r²SCAN's mean gap), two each way, so a search can miss a lower form. In cells four times as large, relaxed again in r²SCAN at the lower cutoff and with no new search, 55 formation energies moved by 0.13 eV, and 39 levels by 0.12 (root mean squares; both about 9% of that gap). Those of charged added O, of two holes and of two trapped electrons moved by up to 0.5. At the same structures, 16 r²SCAN levels differed in VASP by 0.04 eV, and 47 formation energies by 0.08 (root mean squares; 3 and 6% of that gap). No energy or level of this defect in an amorphous film was compared with a measurement, so those and their trends with composition are unchecked. In crystals, the enthalpies of making ZnCl₂, GaCl₃ and InCl₃ from their metals' oxides and Cl₂, with O₂ given off, were compared with measured ones, at 298 K and with r²SCAN's harmonic modes. HSE06's were 0.06 eV off for each Cl (a root mean square; 25% of these small enthalpies), within our bar of 0.2 eV, r²SCAN's 28%, DD-PBE0's 24% and HISS's 9%. HSE06's changes between metals were off by 12% of the measured changes, within our bar of 50%. None has dispersion, which would lower these open crystals, so errors may cancel there. HSE06's gap of amorphous InGaZnO₄ is 21% under measured ones, and DD-PBE0's and HISS's are 8 to 9% over."], "members": [{"member": "In:Ga:Zn = 0:1:2, cooled at 30 K/ps", "note": "Over 7 of 7 sites, with a standard error of about 0.14. Hops were searched at 7 sites, which lets a form settle lower.", "r²SCAN": -1.72, "HSE06": -1.66, "DD-PBE0": -2.24, "HISS": -2.21, "HSE06, relaxed": -1.68}, {"member": "In:Ga:Zn = 1:3:6, cooled at 10 K/ps", "note": "Over 8 of 8 sites, with a standard error of about 0.09. Hops were searched at 8 sites, which lets a form settle lower.", "r²SCAN": -1.25, "HSE06": -1.13, "DD-PBE0": -1.65, "HISS": -1.68, "HSE06, relaxed": -1.16}, {"member": "In:Ga:Zn = 1:1:2, cooled at 30 K/ps", "note": "Over 8 of 8 sites, with a standard error of about 0.13. Hops were searched at 7 sites, which lets a form settle lower.", "r²SCAN": -1.15, "HSE06": -1.05, "DD-PBE0": -1.53, "HISS": -1.63, "HSE06, relaxed": -1.08}, {"member": "In:Ga:Zn = 2:1:2, cooled at 10 K/ps", "note": "Over 7 of 7 sites, with a standard error of about 0.20. Hops were searched at 6 sites, which lets a form settle lower.", "r²SCAN": -0.83, "HSE06": -0.71, "DD-PBE0": -1.11, "HISS": -1.31, "HSE06, relaxed": -0.75}], "agreement": {"margin": 0.28, "all methods": {"on_each_member's_sign": {"agree": 4, "disagree": 0}, "on_each_pair's_order": {"agree": 5, "disagree": 0, "too_close_to_tell": 1}}, "HSE06 against r²SCAN": {"on_each_member's_sign": {"agree": 4, "disagree": 0}, "on_each_pair's_order": {"agree": 5, "disagree": 0, "too_close_to_tell": 1}, "mean_difference": 0.1, "mean_absolute_difference_as_percent_of_the_mean_size": 8.1, "mean_absolute_difference_in_changes_between_members_as_percent_of_their_mean_size": 7.2}, "DD-PBE0 against r²SCAN": {"on_each_member's_sign": {"agree": 4, "disagree": 0}, "on_each_pair's_order": {"agree": 5, "disagree": 0, "too_close_to_tell": 1}, "mean_difference": -0.395, "mean_absolute_difference_as_percent_of_the_mean_size": 31.9, "mean_absolute_difference_in_changes_between_members_as_percent_of_their_mean_size": 26.7}, "HISS against r²SCAN": {"on_each_member's_sign": {"agree": 4, "disagree": 0}, "on_each_pair's_order": {"agree": 5, "disagree": 0, "too_close_to_tell": 1}, "mean_difference": -0.47, "mean_absolute_difference_as_percent_of_the_mean_size": 38.0, "mean_absolute_difference_in_changes_between_members_as_percent_of_their_mean_size": 6.5}, "HSE06, relaxed against r²SCAN": {"on_each_member's_sign": {"agree": 4, "disagree": 0}, "on_each_pair's_order": {"agree": 5, "disagree": 0, "too_close_to_tell": 1}, "mean_difference": 0.07, "mean_absolute_difference_as_percent_of_the_mean_size": 5.7, "mean_absolute_difference_in_changes_between_members_as_percent_of_their_mean_size": 5.8}}}]}